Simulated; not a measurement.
{"title": "Cr dissolved in hexagonal VN", "series": ["Cr in conducting nitrides, between the sites", "Cr in conducting nitrides, on a metal's site", "Guests in hexagonal VN, between the sites", "Guests in hexagonal VN, on the V site"], "method": "Plane-wave PAW DFT in our DFT code, in a neutral periodic cell of the ideal crystal, of fixed size, at 0 K, with no zero-point energy or spin–orbit coupling. The learned potential PET-OMat-S 1.0 proposed starting structures, and gives none of the values. r²SCAN relaxed them with quicker settings: a 2×2×2 k-mesh, a smearing of 0.2 eV, coarser grids, larger cores for a host's late metals, and plane waves that fade out around 390 eV. r²SCAN's energies are single points at those structures, on a 6×6×6 mesh (interpolated from a coarser one) with that cutoff at 510 eV and a search for lower electronic and magnetic states, and are extrapolated from a smearing of 0.1 eV to none. PBEsol, RPBE and optB86b-vdW gave single points on the coarse mesh, with spin only where r²SCAN has moments and with those structures stretched to each one's own lattice, and take r²SCAN's correction for the mesh.", "definitions": "A solution energy is that of putting one guest atom in the crystal, and is positive where that costs energy. The guest comes from body-centred cubic Cr, begun antiferromagnetic, whose atoms' moments, in μB, are 2.5 in r²SCAN, 0.0 in PBEsol, 1.4 in RPBE and 0.8 in optB86b-vdW. A removed host atom goes to a reservoir at either of two limits. Each is where the host meets that pure element (body-centred cubic V; N₂ gas) or, if that comes first, where the other element's vacancies cost nothing. Each method has its own limits, which are named as in r²SCAN. These are outer bounds, which ignore antisites, the host's other compounds and any that the guest would form. A relaxation volume is by how much the defect would swell the crystal at a fixed shape (which the bulk modulus also assumes), from the cell's pressure. The strain energy is roughly what that swelling would take off the solution energy, and hasn't been taken off. A route's highest saddle includes the making of any vacancy, and so is its activation energy in equilibrium, along its easiest direction. Routes and sites that aren't listed aren't compared, and may be lower.", "known_errors": "These solution energies haven't been checked against measurements. Interstitials' barriers in compounds haven't been checked against measurements. In compounds, activation energies were on average 51% off the measured ones, and 9 of 10 were too high. That misses our mark for the values. In tests, a final mesh 1.6 times as dense moved 9 solution energies by 0.03 eV on average (0.9% of their size, and 0.06 eV at most). Cells of twice the size moved 15 solution energies by 0.05 eV on average (1.4% of their size, and 0.19 eV at most). VASP in our DFT code's place moved 9 solution energies by 0.01 eV on average (0.3% of their size, and 0.03 eV at most).", "host": {"name": "hexagonal VN", "structure": "WC type", "space_group": "P-6m2 (187)", "r²SCAN lattice constants, Å": [2.728, 2.728, 2.633], "r²SCAN bulk modulus, GPa": 359, "supercell": "128 sites, at least 10.53 Å from their images", "formation energy, eV per atom": {"r²SCAN": -1.35, "PBEsol": -1.38, "RPBE": -0.97, "optB86b-vdW": -1.37}, "r²SCAN mean Bader charges, e": {"V": 1.49, "N": -1.49}, "r²SCAN chemical potentials, in eV from the pure elements'": {"V-rich": {"V": 0.0, "N": -2.71}, "N-rich": {"V": -2.71, "N": 0.0}}}, "sites": {"on the V site": {"solution energy, eV": {"against pure V": {"r²SCAN": 1.38, "PBEsol": 0.98, "RPBE": 1.03, "optB86b-vdW": 1.01}, "V-rich": {"r²SCAN": 1.38, "PBEsol": 0.98, "RPBE": 1.03, "optB86b-vdW": 1.01}, "N-rich": {"r²SCAN": -1.33, "PBEsol": -1.78, "RPBE": -0.92, "optB86b-vdW": -1.72}}, "agreement": "r²SCAN, PBEsol, RPBE and optB86b-vdW put its value against pure V from 0.98 to 1.38 eV, a spread of 29% of r²SCAN's value.", "in r²SCAN": {"guest's nearest atoms' distances, Å": {"N": [2.04, 2.04, 2.04, 2.04, 2.04, 2.04], "V": [2.63, 2.63]}, "guest's Bader charge, e": 1.24, "guest's Bader volume, Å³": 8.2, "guest's moment, μB": 0.0, "relaxation volume, Å³": -1.4, "those distances in the perfect crystal, Å": {"N": [2.05, 2.05, 2.05, 2.05, 2.05, 2.05], "V": [2.63, 2.63]}, "guest's distance from the site, Å": 0.0, "largest move of a host atom, Å": 0.02, "strain energy of the fixed cell, eV": 0.0, "atoms around the guest (x y z from it, Å)": "N -1.36 -0.78 -1.30; N -1.36 -0.78 1.30; N 0.00 1.57 -1.30; N 1.36 -0.78 -1.30; N 1.36 -0.78 1.30; N 0.00 1.57 1.30; V 0.00 0.00 -2.63; V 0.00 0.00 2.63; V -2.72 0.00 0.00; V -1.36 2.36 0.00; V -1.36 -2.36 0.00; V 1.36 2.36 0.00; V 1.36 -2.36 0.00; V 2.72 0.00 0.00; N 0.00 -3.15 -1.31; N -2.73 1.57 -1.31; N 0.00 -3.15 1.31; N 2.73 1.57 -1.31; N -2.73 1.57 1.31; N 2.73 1.57 1.31"}}, "added, as an interstitial": {"solution energy, eV": {"r²SCAN": 9.01, "PBEsol": 8.79, "RPBE": 8.32, "optB86b-vdW": 8.53}, "agreement": "r²SCAN, PBEsol, RPBE and optB86b-vdW put it from 8.32 to 9.01 eV, a spread of 8% of r²SCAN's value.", "in r²SCAN": {"form": "The guest lies off the sites, 1.25 Å from the nearest.", "guest's nearest atoms' distances, Å": {"N": [1.65, 1.9, 1.9], "V": [2.12, 2.12, 2.13, 2.13]}, "guest's Bader charge, e": 0.41, "guest's Bader volume, Å³": 8.1, "guest's moment, μB": 0.0, "relaxation volume, Å³": 17.3, "atoms around the guest (x y z from it, Å)": "N 1.45 0.79 0.00; N -1.79 0.62 0.00; N -0.35 -1.87 0.00; V -0.39 1.53 1.42; V -0.39 1.53 -1.42; V 1.13 -1.11 -1.42; V 1.13 -1.11 1.42; V -1.72 -1.00 -1.34; V -1.72 -1.00 1.34; N 1.10 0.63 2.65; N 1.10 0.63 -2.65; N -0.30 3.00 0.00; N 2.46 -1.77 0.00; N -1.68 0.63 2.66; N -1.68 0.63 -2.66; N -0.28 -1.78 2.66; N -0.28 -1.78 -2.66; V 2.54 1.45 1.35; V 2.54 1.45 -1.36", "strain energy of the fixed cell, eV": 0.31}}}, "compared": {"V-rich": {"lowest of these sites": {"r²SCAN": "V site", "PBEsol": "V site", "RPBE": "V site", "optB86b-vdW": "V site"}, "each route's highest saddle over the guest on its lowest site, eV": {"as an interstitial": {"r²SCAN": 8.73, "PBEsol": 8.95, "RPBE": 8.44, "optB86b-vdW": 8.63}, "by V vacancies": {"r²SCAN": 7.12, "PBEsol": 7.65, "RPBE": 6.59, "optB86b-vdW": 7.43}}, "lowest of these routes": {"r²SCAN": "by V vacancies", "PBEsol": "by V vacancies", "RPBE": "by V vacancies", "optB86b-vdW": "by V vacancies"}}, "N-rich": {"lowest of these sites": {"r²SCAN": "V site", "PBEsol": "V site", "RPBE": "V site", "optB86b-vdW": "V site"}, "each route's highest saddle over the guest on its lowest site, eV": {"as an interstitial": {"r²SCAN": 11.44, "PBEsol": 11.7, "RPBE": 10.38, "optB86b-vdW": 11.36}, "by V vacancies": {"r²SCAN": 4.41, "PBEsol": 4.89, "RPBE": 4.65, "optB86b-vdW": 4.7}}, "lowest of these routes": {"r²SCAN": "by V vacancies", "PBEsol": "by V vacancies", "RPBE": "by V vacancies", "optB86b-vdW": "by V vacancies"}}}, "run_times": ["r²SCAN relaxation of the perfect supercell, in our DFT code (128 atoms): 50 s on 16 vCPUs (AMD EPYC).", "r²SCAN single points at the full cutoff, on the fine mesh with a search for lower electronic states, and on the coarse mesh, in our DFT code (128 atoms): 379 s on 32 vCPUs (AMD EPYC).", "single points in PBEsol, RPBE, optB86b-vdW, in our DFT code (128 atoms): 97 s on 8 vCPUs (AMD EPYC).", "relaxations of a reference crystal or molecule in each functional, in our DFT code, 8 runs (1 to 2 atoms): 8 to 26 s each on 8 vCPUs (AMD EPYC).", "a search for single sites' forms with the learned potential PET-OMat-S 1.0, which only proposes structures (128 atoms): 65 s on 4 vCPUs (Intel Xeon).", "r²SCAN relaxations of one site, in our DFT code (128 atoms): 295 s on 8 vCPUs (AMD EPYC 9755).", "r²SCAN single points at the full cutoff, on the fine mesh with a search for lower electronic states, and on the coarse mesh, in our DFT code, 4 runs (128 to 129 atoms): 31 to 42 s each on one H100.", "single points in PBEsol, RPBE, optB86b-vdW, in our DFT code, 2 runs (128 to 129 atoms): 10 to 43 s each on one H100.", "a search for forms and paths with the learned potential PET-OMat-S 1.0, which only proposes structures (129 atoms): 4,275 s on 8 vCPUs (AMD EPYC).", "a stretch of the search for the lowest path, which is many r²SCAN relaxations and elastic bands, in our DFT code (129 atoms): 1,532 s on one H100."]}